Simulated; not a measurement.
{"formula": "La3Pd4Zn2", "space_group": "C2/m", "property": "electric field gradients and quadrupole couplings", "method": {"name": "r²SCAN", "program": "our DFT code", "known_error": "In our tests on 74 crystals, 83 quadrupole couplings of various elements lay typically 10% from the measured ones, and within 25% four times in five, though small ones can be far off."}, "notes": ["The gradients are for atoms at rest. Vzz is the tensor's principal value of largest size. A coupling is the size of eQVzz/h, for the isotope's tabulated quadrupole moment Q (Stone, IAEA, INDC(NDS)-0833, 2021). A site's number counts its element's sites in the structure's order."], "caution": "Some of these results are doubtful; see the notes after them.", "values": {"sites": {"La1": {"Vzz_1e21_V_per_m2": -9.92, "asymmetry": 0.63, "Vzz_axis": "towards a neighbouring Pd", "isotope": "139La", "quadrupole_coupling_size_MHz": 49.4, "highest_NQR_line_MHz": 10.1}, "La2": {"Vzz_1e21_V_per_m2": 5.03, "asymmetry": 0.46, "Vzz_axis": "at 61° to its shortest bond (to Pd)", "isotope": "139La", "quadrupole_coupling_size_MHz": 25.0, "highest_NQR_line_MHz": 5.25}, "Pd1": {"Vzz_1e21_V_per_m2": 13.9, "asymmetry": 0.61, "isotope": "105Pd", "quadrupole_coupling_size_MHz": 221, "highest_NQR_line_MHz": 62.4}, "Pd2": {"Vzz_1e21_V_per_m2": 12.1, "asymmetry": 0.02, "isotope": "105Pd", "quadrupole_coupling_size_MHz": 193, "highest_NQR_line_MHz": 57.8}, "Zn": {"Vzz_1e21_V_per_m2": 7.98, "asymmetry": 0.19, "isotope": "67Zn", "quadrupole_coupling_size_MHz": 23.6, "highest_NQR_line_MHz": 7.01}}}, "structure": {"cell": {"a": 10.238, "b": 4.409, "c": 8.874, "beta": 97.1}, "sites": [["La", "2a", 0, 0, 0], ["La", "4i", 0.3774, 0, 0.6197], ["Pd", "4i", 0.0869, 0, 0.6401], ["Pd", "4i", 0.2799, 0, 0.9114], ["Zn", "4i", 0.3191, 0, 0.2131]], "relaxed_in": "r²SCAN", "starting_structure": "a calculated one from the Alexandria database"}, "ground_state": {"method": "r²SCAN", "program": "our DFT code", "energy_above_hull_meV_per_atom": 29, "magnetic_order": "none"}, "notes_on_the_results": {"notes": ["The gradient at Pd1 and Pd2 is what is left of large parts that cancel. In our repeats of gradients over 0.3 × 10²¹ V/m² that passed our other checks, our DFT code's and VASP's sizes differed by over a quarter at 3 of 36 sites of Pd and 12 of 55 of Pt.", "At Pd1, Pd2 and Zn, a coarser mesh of k-points may change the gradient by up to a quarter, or by 0.04 × 10²¹ V/m² where it is small.", "The remaining notes are on the crystal's structure and ground state.", "Another structure of this formula, one from Alexandria in space group C2/m too but with its atoms arranged differently, lies 17 meV per atom below the crystal."]}, "run_times": {"this_property": ["Our DFT code, r²SCAN single point with electric field gradients, 2 runs (9 atoms): 35 s (1,080 k-points) and 69 s (2,240 k-points) on 16 vCPUs (Intel Xeon)."]}}